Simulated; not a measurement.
{"formula": "FeNi4Pt3", "space_group": "C2/m", "property": "relaxed structure and formation energy", "method": {"name": "r²SCAN", "program": "dft", "known_error": "On magnetic metals in our tests, it missed measured formation enthalpies by 0.08 eV per atom and volumes by 2% on average. Its competing phases and elements may have used any of our builds. Put on one zero, their energies agreed within 0.13 meV per atom in nine of ten, but about one magnetic run in fifty ended in another state."}, "notes": ["A learned potential took the relaxation's first steps, and DFT finished it. No distortion of lower symmetry was looked for, except any that an order of spins or orbitals brings, so the crystal may be unstable against one.", "The values with spin–orbit coupling rest on a further run, with no atom moved and the spins started along c. All the others leave it out.", "The hull is built from a list of measured and predicted phases of these elements, in the same method. Most of those were relaxed by a learned potential and then loosely by DFT, which in a few left the potential's cell as it was.", "In our tests the cohesive energies of 22 transition metals missed by 0.4 eV per atom on average, and a compound carries its elements' errors in proportion.", "The states at the Fermi level are averaged over about 0.1 eV.", "A label such as Ni1 counts that element's sites, in the structure's order.", "The formation energy is relative to ferromagnetic bcc Fe, ferromagnetic fcc Ni and fcc Pt.", "Our list of phases has no other structure of this formula, so none was compared.", "r²SCAN puts the magnetic metals Cr, Fe and Co too low in energy beside many of their compounds, so one that has been made can seem unstable, most of all where that element is among its competing phases. In our tests, the formation energies of CoSb, Co₂P, Zr₂Co, HfCo₂, FeGe, FeSi and Cr₃Si lay about 0.1 to 0.2 eV per atom above measured ones, but those of Pt's alloys with Cr or Fe (CrPt₃, FePt, FePt₃ and Fe₃Pt) lay about as far below.", "r²SCAN can give a metal moments that are too large, or that the real one lacks, and can choose the wrong order."], "structure": {"cell": {"a": 16.807, "b": 2.679, "c": 4.591, "beta": 95.02}, "sites": [["Fe", "2a", 0, 0, 0], ["Ni", "4i", 0.1223, 0, 0.3601], ["Ni", "4i", 0.3787, 0, 0.1144], ["Pt", "2d", 0, 0.5, 0.5], ["Pt", "4i", 0.2505, 0, 0.7496]], "relaxed_in": "r²SCAN", "before_relaxation": {"source": "a calculated one from the Alexandria database", "space_group": "C2/m", "cell": {"a": 16.971, "b": 2.68, "c": 4.641, "beta": 95.4}, "sites": [["Fe", "2a", 0, 0, 0], ["Ni", "4i", 0.1218, 0, 0.3647], ["Ni", "4i", 0.3795, 0, 0.1163], ["Pt", "2d", 0, 0.5, 0.5], ["Pt", "4i", 0.2501, 0, 0.75]]}}, "values": {"formation_energy_eV_per_atom": -0.117, "energy_above_hull_meV_per_atom": 80, "cohesive_energy_eV_per_atom": 5.16, "band_gap_eV": 0.0, "states_at_fermi_level_per_eV_per_atom": 0.71, "unenhanced_sommerfeld_coefficient_mJ_per_K2_per_mol_of_atoms": 1.67, "density_g_per_cm3": 14.13, "volume_Å3_per_atom": 12.87, "magnetic_order": "ferromagnetic", "kind_of_order_is_decided_in_this_method": true, "net_moment_μB_per_formula_unit": 7.24, "formation_energy_with_spin_orbit_eV_per_atom": -0.112, "band_gap_with_spin_orbit_eV": 0.0, "states_at_fermi_level_with_spin_orbit_per_eV_per_atom": 0.73, "dimensions_of_bonding": 3, "is_polar": false, "nearest_neighbours_Å": {"Fe–Ni": 2.52, "Ni–Pt": 2.58}, "neighbours": {"Fe": "6 Ni (2 at 2.52 and 4 at 2.53 Å), 4 Pt at 2.66 Å and 2 Fe at 2.68 Å [cuboctahedron]", "Ni1": "1 Fe at 2.52 Å, 6 Ni (2 at 2.56, 2 at 2.68 and 2 at 2.76 Å) and 5 Pt (2 at 2.58, 2 at 2.61 and 1 at 2.68 Å) [cuboctahedron]", "Ni2": "2 Fe at 2.53 Å, 6 Ni (2 at 2.56, 2 at 2.68 and 2 at 2.76 Å) and 4 Pt (1 at 2.58, 1 at 2.61 and 2 at 2.67 Å) [cuboctahedron]", "Pt1": "6 Ni at 2.58 Å, 4 Fe at 2.66 Å and 2 Pt at 2.68 Å [cuboctahedron]", "Pt2": "6 Ni (3 at 2.61, 2 at 2.67 and 1 at 2.68 Å) and 6 Pt (2 at 2.65, 2 at 2.66 and 2 at 2.68 Å) [cuboctahedron]"}, "lowest_mixture_of_other_formulas": [{"formula": "Ni3Pt", "space_group": "Pm-3m", "share_of_atoms": 0.5, "formation_energy_eV_per_atom": -0.09, "structure_is_from": "the Materials Project"}, {"formula": "FeNiPt2", "space_group": "P4/mmm", "share_of_atoms": 0.5, "formation_energy_eV_per_atom": -0.305, "structure_is_from": "the Materials Project"}], "energy_above_that_mixture_meV_per_atom": 80}, "run_times": {"relaxation_and_ground_state": ["The learned potential PET-OMat, first guess at the structure, which DFT may not use (8 atoms): 8 s on 4 vCPUs (Intel Xeon).", "r²SCAN single point, 2 runs (8 atoms): 17 s (100 k-points, spin-polarised) and 22 s (450 k-points, light settings) on 4 vCPUs (Intel Xeon).", "r²SCAN single point, 14 runs (spin-polarised): from 9 s (8 atoms, 450 k-points, light settings) to 4.5 min (32 atoms, 196 k-points, light settings) on 16 vCPUs (Intel Xeon), summing to 17 min.", "r²SCAN relaxation, 4 runs (spin-polarised): from 17 s (8 atoms, 960 k-points, 4 steps) to 44 s (32 atoms, 98 k-points, 5 steps) on 16 vCPUs, summing to 1.8 min.", "r²SCAN single point, 2 runs (16 atoms, 240 k-points, spin-polarised, light settings): 65 s to 12 min each on 16 vCPUs (Intel Xeon).", "r²SCAN relaxation (16 atoms, 196 k-points, spin-polarised, 7 steps): 7.7 min on 16 vCPUs (AMD EPYC).", "r²SCAN single point with band energies, 2 runs (8 atoms, 960 k-points, bands at 270 k-points, spin-polarised): 23 to 64 s each on 16 vCPUs.", "r²SCAN single point with density of states (8 atoms, 225 k-points, 1,800-point k-mesh for the density of states, spin-polarised): 15 s on 16 vCPUs (AMD EPYC).", "r²SCAN+SOC single point with density of states (8 atoms, 225 k-points, 1,800-point k-mesh for the density of states): 40 s on 16 vCPUs (AMD EPYC).", "Together these used 11 vCPU-hours."]}}